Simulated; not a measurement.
{"formula": "Mn2VAl", "space_group": "Fm-3m", "property": "relaxed structure and ground state", "method": {"name": "r²SCAN", "program": "VASP 6.6.1", "in_general": "The crystal is relaxed with density functional theory in VASP, a plane-wave PAW code, using r²SCAN, a meta-GGA functional, with spin. DFT starts from a learned potential's guess (PET-MAD or PET-OMat) where that lies near the starting structure, and from the starting structure too where the guess goes far. A few collinear magnetic orders are tried wherever a moment survives, and the relaxation keeps the starting symmetry unless such an order lowers it. All this is at 0 K, for perfectly ordered crystals, without zero-point energy, spin–orbit coupling, a Hubbard U or long-range dispersion forces. VASP gives the energies, forces and stresses, and our own optimiser moves the atoms and the cell, with the stress corrected for the finite cutoff.", "caveats": ["In our tests r²SCAN made most magnetic metals' net moments too large, a few by over half. A weak moment can be several times too large, and even a large one may not be real."]}, "notes": ["In our tests r²SCAN made most magnetic metals' net moments too large, a few by over half. A weak moment can be several times too large, and even a large one may not be real."], "values": {"volume_Å3_per_atom": 13.9, "density_g_per_cm3": 5.61, "formation_energy_eV_per_atom": -0.358, "cohesive_energy_eV_per_atom": 4.03, "band_gap_eV": 0.0, "magnetic_order": "ferrimagnetic", "net_spin_moment_μB_per_formula_unit": 4.19, "largest_atomic_spin_moment_μB": 3.3}, "structure": {"cell": {"a": 6.058}, "sites": [["Mn", "8c", 0.25, 0.25, 0.25], ["V", "4a", 0, 0, 0], ["Al", "4b", 0.5, 0.5, 0.5]], "relaxed_in": "r²SCAN", "starting_structure": "a calculated one from the Materials Project", "before_relaxation": {"space_group": "Fm-3m", "cell": {"a": 6.061}, "sites": [["Mn", "8c", 0.25, 0.25, 0.25], ["V", "4a", 0, 0, 0], ["Al", "4b", 0.5, 0.5, 0.5]]}}, "notes_on_the_results": {"notes": ["Relaxed Mn₂VAl: space group Fm-3m, 4 atoms in the primitive cell, 13.90 Å³ per atom, 5.61 g/cm³", "Neighbours: Mn has 4 V at 2.62 Å, 4 Al at 2.62 Å and 6 Mn at 3.03 Å. V has 8 Mn at 2.62 Å and 6 Al at 3.03 Å. Al has 8 Mn at 2.62 Å and 6 V at 3.03 Å.", "Formation energy: −0.358 eV per atom, from antiferromagnetic δ-Mn (space group Im-3m, lower in r²SCAN than its usual form), bcc V (space group Im-3m) and fcc Al (space group Fm-3m).", "Cohesive energy: 4.03 eV per atom, from free atoms. The elements' own are Mn 3.23, V 4.65, Al 3.60.", "Magnetism: ferrimagnetic, with a net moment of 4.19 μB per formula unit (μ₀M = 0.878 T). Spins are opposed in all of the Mn–V pairs at 2.62 Å and in none of the Mn–Mn pairs at 3.03 Å. The moments within atomic spheres, whose radii are about 0.4 of each atom's shortest bond and so grow with it, are Mn 3.30, V −2.03, Al −0.05 μB.", "This is the lowest state found from seven collinear starts. On the structure relaxed from parallel spins, rougher runs with fewer k-points give the states these energies in meV per Mn or V atom, by the share of pairs that are opposed: this order (all of Mn–V at 2.62 Å and none of Mn–Mn at 3.03 Å), 0; 3/4 of Mn–V at 2.62 Å and half of Mn–Mn at 3.03 Å (1.5 μB on V), +198; 2/3 of Mn–Mn at 3.03 Å (no moment on V), +283. Some spins of a parallel start turned over by themselves, so there is no relaxed parallel state to compare with. The list leaves out further states, from +330 up.", "Band gap (r²SCAN): none, so it is a metal. The density of states at the Fermi level, averaged over about 0.1 eV, is 0.42 per eV per atom. Its spin polarisation is 11%, in favour of the majority spin."]}, "run_times": {"this_calculation": ["VASP, r²SCAN single point, 9 runs (spin-polarised, light settings): from 44 s (4 atoms, 5×5×5 k-mesh) to 39 min (8 atoms, 216 k-points) on 4 vCPUs (Intel Xeon), summing to 85 min.", "VASP, r²SCAN single point (8 atoms, 500 k-points, spin-polarised): 4.7 min on 16 vCPUs (Intel Xeon).", "The learned potential PET-OMat, finite-difference Hessian to precondition DFT's relaxation, 4 runs: from 7 s (8 atoms) to 15 s (4 atoms) on 4 vCPUs, summing to 42 s.", "VASP, r²SCAN relaxation (4 atoms, 432 k-points, spin-polarised, 4 steps): 15 min on 4 vCPUs (Intel Xeon).", "VASP, r²SCAN relaxation, 3 runs (spin-polarised): from 2.6 min (4 atoms, 2,000 k-points, 2 steps) to 8.1 min (8 atoms, 196 k-points, 3 steps) on 16 vCPUs, summing to 19 min.", "VASP, r²SCAN single point with band energies (4 atoms, 2,000 k-points, bands at 72 k-points, spin-polarised): 89 s on 16 vCPUs (Intel Xeon).", "Together these used 13 vCPU-hours."]}}